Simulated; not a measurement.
{"formula": "NaLa2OsO6", "space_group": "P2_1/c", "property": "lattice thermal conductivity", "of": {"temperature_K": 300}, "method": {"name": "the phonons' Boltzmann equation with three-phonon, four-phonon and isotope scattering but none by spins, and wave-like tunnelling between branches, on forces from r²SCAN", "program": "The DFT code, phono3py 4.13 and FourPhonon 1.3, with our own scripts for the force constants", "known_error": "In our test of r²SCAN near 300 K on 44 crystals that are bonded in three dimensions, it lay typically 13% above single crystals' measured values and 50% above polycrystals', and one in ten was off by a factor of 2. None of those was a metal or a magnet, or held hydrogen."}, "notes": ["The conductivity is a mean over directions, for the perfect lattice as it is at 0 K, whether or not that survives to this temperature.", "The force constants were fitted to the forces in 36 randomly displaced supercells, with Born charges found by perturbation theory with PBEsol+U, on the crystal as relaxed in that, with a U of 2.5 eV on Os.", "The strongest bonds set the cubic forces' share, which says little of a loosely held atom.", "The carriers' medians are weighted by the heat that each mode carries, and that of the free path needn't be the product of the other two. These medians follow whichever modes still carry the heat, so more scattering can raise them.", "Branches are counted from the lowest at each wavevector.", "The phonons' mesh has 315 wavevectors, and a listed mode's share of the heat is that of all its equivalent wavevectors together. The modes nearest Γ also stand for the longer waves that the mesh misses, so their shares, and those of the lowest frequencies, depend on the mesh.", "Tunnelling between branches is in the conductivity, and is left out of the shares of the heat and of the medians.", "The heat capacity and the diffusivity too are the vibrations' alone.", "Wavevectors q are in the reciprocal axes of the conventional cell.", "The values leave out spin–orbit coupling.", "The remaining notes are on the crystal's structure and ground state.", "With spin–orbit coupling a gap in r²SCAN is usually too narrow, so it needn't be nearer the real one than the gap without.", "The magnetic orders were compared without spin–orbit coupling, which is strong on Os, and can change which is lowest.", "r²SCAN can choose the wrong magnetic order, or give one to a crystal that really has none."], "caution": "The crystal's structure or ground state is in some doubt; see the notes after the results.", "structure": {"cell": {"a": 5.619, "b": 5.951, "c": 9.771, "beta": 124.52}, "sites": [["Na", "2a", 0, 0, 0], ["La", "4e", 0.2311, 0.0641, 0.7476], ["Os", "2d", 0.5, 0, 0.5], ["O", "4e", 0.1638, 0.176, 0.4511], ["O", "4e", 0.269, 0.7215, 0.4383], ["O", "4e", 0.3765, 0.0425, 0.269]], "relaxed_in": "r²SCAN", "starting_structure": "a measured one from the Crystallography Open Database"}, "values": {"conductivity_W_per_m_K": 3.2, "conductivity_by_axis_W_per_m_K": {"a": 3.4, "b": 2.9, "c": 3.2}, "isotopically_pure_conductivity_W_per_m_K": 3.2, "conductivity_in_100_nm_grains_W_per_m_K": 2.2, "conductivity_by_axis_within_one_100_nm_grain_W_per_m_K": {"a": 2.3, "b": 2.1, "c": 2.2}, "frequency_below_which_heat_is_carried_in_100_nm_grains_cm-1": {"50%": 56, "90%": 145}, "percent_of_heat_by_the_lowest_three_branches_in_100_nm_grains": 72, "lattice_thermal_diffusivity_mm2_per_s": 1.3, "isochoric_heat_capacity_MJ_per_m3_K": 2.5, "heat_carriers": {"median_free_path_nm": 35, "median_speed_km_per_s": 2.6, "median_lifetime_ps": 12, "percent_of_heat_capacity_that_carries_half_the_heat": 0.48}, "frequency_below_which_heat_is_carried_cm-1": {"50%": 47, "90%": 115}, "percent_of_heat_by_frequency_cm-1": {"0 to 40": 39, "40 to 60": 29, "60 to 80": 15, "80 to 100": 4, "100 to 120": 3, "120 to 140": 2, "140 to 160": 2, "160 to 180": 1, "180 to 200": 0, "over 200": 5}, "percent_of_heat_by_branch": {"1": 25, "2": 28, "3": 27, "4": 4, "5": 1, "6": 1, "7 to 60": 13}, "modes_that_carry_the_most_heat": [{"branch": 3, "at": "q = (1/9, 0, −1/5)", "equivalent_wavevectors": 2, "frequency_cm-1": 38, "speed_km_per_s": 4.8, "lifetime_ps": 28, "percent_of_heat": 3.7}, {"branch": 3, "at": "q = (1/9, 0, 0)", "equivalent_wavevectors": 2, "frequency_cm-1": 40, "speed_km_per_s": 4.7, "lifetime_ps": 24, "percent_of_heat": 3.2}, {"branch": 3, "at": "q = (0, 1/7, 0)", "equivalent_wavevectors": 2, "frequency_cm-1": 37, "speed_km_per_s": 4.3, "lifetime_ps": 25, "percent_of_heat": 3.2}, {"branch": 3, "at": "q = (1/9, 1/7, −1/5)", "equivalent_wavevectors": 4, "frequency_cm-1": 56, "speed_km_per_s": 4.7, "lifetime_ps": 14, "percent_of_heat": 3.1}, {"branch": 3, "at": "q = (1/9, 1/7, 0)", "equivalent_wavevectors": 4, "frequency_cm-1": 55, "speed_km_per_s": 4.3, "lifetime_ps": 15, "percent_of_heat": 3.0}, {"branch": 1, "at": "q = (1/9, 0, 0)", "equivalent_wavevectors": 2, "frequency_cm-1": 23, "speed_km_per_s": 2.8, "lifetime_ps": 53, "percent_of_heat": 2.5}, {"branch": 2, "at": "q = (0, 0, 1/5)", "equivalent_wavevectors": 2, "frequency_cm-1": 25, "speed_km_per_s": 3.0, "lifetime_ps": 45, "percent_of_heat": 2.4}, {"branch": 3, "at": "q = (0, 1/7, 1/5)", "equivalent_wavevectors": 4, "frequency_cm-1": 57, "speed_km_per_s": 4.4, "lifetime_ps": 12, "percent_of_heat": 2.4}], "heat_capacity_weighted_anharmonic_linewidth_percent_of_frequency": 2.8, "cubic_forces_at_classical_thermal_displacements_percent_of_harmonic": 16, "four_phonon_percent_of_heat_carrying_phonons_scattering": 6, "tunnelling_percent_of_conductivity": 9}, "ground_state": {"method": "r²SCAN", "program": "dft", "energy_above_hull_meV_per_atom": 0, "magnetic_order": "antiferromagnetic"}, "notes_on_the_results": {"notes": ["The forces are those of the antiferromagnetic state that was calculated, at 0 K. Its spins then have less symmetry than the crystal, so the fit averages the force constants over their domains, and misses the harmonic forces by 0.2%. Heat that the spins carry is left out, and so is their scattering of phonons. That scattering would lower the lattice's part, above all where the spins are disordered. In our test at 300 K, MnF₂, MnO and MnTe, and NiO and Fe₂O₃ with a U, came out at 0.7 to 1.4 times their measured conductivities, but Cr₂O₃ at 3.4 times.", "The conductivity would be 6% higher without four-phonon scattering, and unchanged in the relaxation-time approximation.", "Our own correction for the longest sound waves, which phono3py's mesh samples poorly, gives 17% of the conductivity.", "The grains' walls are taken to scatter every phonon. The conductivity in grains includes 0.29 W/(m K) of tunnelling, which was calculated again with the walls' scattering added to the modes' widths. The values by axis within one grain include tunnelling.", "Tunnelling isn't calculated again for the mean values without four-phonon scattering and with one isotope of each element, but is held at 0.29 W/(m K).", "By the fitted force constants, the lowest optical mode at Γ is 71 cm⁻¹, with 62% of its kinetic energy on La, 26% on Os and 11% on O; and the lowest mode of the waves that double the cell, at q = (0, 0, 1/2), is 53 cm⁻¹, moving the atoms mostly along a, with 49% of its kinetic energy on La, 32% on Os and 16% on O. A mode can be low because its atoms are heavy, so these shares needn't show which atom is held most loosely.", "A separate calculation of its harmonic spectrum, by frozen waves, found no imaginary mode at its own wavevectors.", "The remaining notes are on the crystal's structure and ground state.", "The ground state's band edges weren't searched for again with spin–orbit coupling, so its gap with that may be too wide.", "Without a U, the gap in r²SCAN of a compound with moments on an open d shell can be several times too narrow."]}, "run_times": {"this_property": ["Drawing of randomly displaced supercells: 3 s on 4 vCPUs (AMD EPYC).", "r²SCAN single point, 40 runs (spin-polarised): from 41 s (120 atoms, 4 k-points) to 3.9 min (200 atoms, 2×2×2 k-mesh) on 16 vCPUs (AMD EPYC), summing to 58 min.", "PBEsol+U single point, 2 runs (40 atoms, spin-polarised): 12 s (16 k-points) and 36 s (90 k-points) on 16 vCPUs (AMD EPYC).", "PBEsol+U relaxation (40 atoms, 16 k-points, spin-polarised, 6 steps): 31 s on 16 vCPUs (AMD EPYC).", "PBEsol+U single point with band energies, 2 runs (40 atoms, 90 k-points, spin-polarised): 62 s (bands at 15 k-points) and 83 s (bands at 79 k-points) on 16 vCPUs (AMD EPYC).", "PBEsol+U DFPT permittivity and Born charges with their ground state (40 atoms, 48 k-points, further k-points of its own for the field's response, spin-polarised): 18 min on 16 vCPUs (Intel Xeon).", "phono3py and FourPhonon, phonon Boltzmann transport with three-phonon scattering and randomly sampled four-phonon processes, after a fit of force constants to given forces (20 atoms, 315 three-phonon q-points): 6.1 min on 16 vCPUs (AMD EPYC).", "Together these used 23 vCPU-hours."]}}